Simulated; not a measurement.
{"formula": "HfPdAs", "space_group": "I4/mmm", "property": "orbital make-up of the electronic states", "method": {"name": "r²SCAN, with Löwdin's projections of the states", "program": "our DFT code", "known_error": "In our tests on 61 crystals, our DFT code and VASP agreed within 0.05 eV on a centre and 1 point on a share nine times in ten, but another choice of orbitals often changes a share by 10 to 60% of itself, and typically moves a centre by 0.1 eV, or by 0.3 for an early metal's d and 0.7 for a metal's p."}, "notes": ["Our DFT code projects the states on free atoms' orbitals, made orthogonal by Löwdin's method, and our own script averages over energy, so counts and shares are approximate.", "A shell's centre is the mean energy of the middle 80% of its filled states, over all its element's atoms, and its marks are the means around their 10% and 90% points. Its count includes its share of the bonds, so a formally empty shell has one too.", "Energies are from the Fermi level, and states are counted down to −12 eV, or −17 for Hf 5d, As 4s and As 4p. A shell may have gaps between its marks, so its centre is a mean and needn't be a level. Weight in a distant band can pull a mark far out, and the centre too.", "Densities of states are of both spins, and are converged to about 5%, except beside narrow peaks and in dips. Those at the Fermi level are averaged over about 0.1 eV, so beside a steep edge they take in its tail.", "The rest of the states lies in shells that aren't named, such as most elements' outer s, or in no orbital, as between the atoms. Most metals' empty p shells aren't projected on, so their neighbours' counts and shares take in part of that weight.", "These states are calculated without spin–orbit coupling, which would split Hf 5d."], "caution": "The crystal's structure or ground state is in some doubt; see the notes after the results.", "values": {"filled_shells": {"Hf 5d": {"electrons_per_atom": 3.1, "centre_eV": -3.24, "lower_mark_eV": null, "upper_mark_eV": -0.6}, "Pd 4d": {"electrons_per_atom": 9.2, "centre_eV": -3.51, "lower_mark_eV": -5.5, "upper_mark_eV": -1.5}, "As 4s": {"electrons_per_atom": 1.5, "centre_eV": -12.54, "lower_mark_eV": -13.3, "upper_mark_eV": -8.2}, "As 4p": {"electrons_per_atom": 3.7, "centre_eV": -4.77, "lower_mark_eV": -6.8, "upper_mark_eV": -1.8}}, "states_at_the_fermi_level_per_eV_per_atom": 0.36, "mean_states_per_eV_per_atom_in_ranges_from_the_fermi_level": {"−1.5 to 0 eV": 0.5, "−0.3 to 0 eV": 0.31, "0 to 0.3 eV": 0.4, "0 to 1.5 eV": 0.44}, "shares_at_the_fermi_level_percent": {"Hf 5d": 54, "Pd 4d": 26, "As 4p": 11, "As 4s": 2, "the rest": 7}, "states_at_the_fermi_level_per_eV_per_atom_of_its_element": {"Hf 5d": 0.58, "Pd 4d": 0.28, "As 4s": 0.02, "As 4p": 0.11}}, "structure": {"cell": {"a": 3.866, "c": 13.723}, "sites": [["Hf", "4e", 0, 0, 0.1678], ["Pd", "4c", 0, 0.5, 0], ["As", "4e", 0, 0, 0.3617]], "relaxed_in": "r²SCAN", "starting_structure": "a calculated one from the Alexandria database"}, "ground_state": {"method": "r²SCAN", "program": "our DFT code", "energy_above_hull_meV_per_atom": 107, "magnetic_order": "none"}, "notes_on_the_results": {"notes": ["Part of Hf 5d lies far down, among the s bands, which pull its lower mark down to −8.5 eV, so that isn't given as a value.", "Within 1.5 eV of the Fermi level the density of states, per eV and atom and averaged over about 0.1 eV, is highest (0.73) at −1.40 eV. Within 1.5 eV of the Fermi level it is lowest (0.30) at −0.15 eV.", "The remaining notes are on the crystal's structure and ground state.", "Another structure of this formula, one built by analogy with a form of HfNiAs, in space group Pnma, lies 11 meV per atom below the crystal."]}, "run_times": {"this_property": ["Our DFT code, r²SCAN single point with density of states (6 atoms, 10×10×10 k-mesh, 18×18×18 k-mesh for the density of states): 23 s on 16 vCPUs (Intel Xeon)."]}}